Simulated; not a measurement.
{"formula": "Sr2SnS5", "space_group": "P2_12_12", "property": "spin–orbit splittings at the band edges", "method": {"name": "r²SCAN with spin–orbit coupling", "program": "dft", "known_error": "In our tests on 11 semiconductors with no atom heavier than tellurium, r²SCAN's split-off energies were typically 5% under the measured ones (in Carrier and Wei, arXiv:cond-mat/0403409), while its gaps are usually too narrow, and its spin splittings have had only one test against measurement (Sakano et al., arXiv:1205.3005)."}, "notes": ["The bands, and so the gap, were made self-consistent with spin–orbit coupling, with no atom moved.", "Coordinates of k are in the reciprocal axes of the conventional cell.", "The remaining notes are on the crystal's structure and ground state.", "The gap in r²SCAN is typically 20 to 30% too narrow, by our tests."], "values": {"r²SCAN_gap_without_the_coupling_eV": 1.36, "r²SCAN_gap_with_the_coupling_eV": 1.36, "valence_top_at": "near k = (0.21, 0, 0)", "conduction_bottom_at": "Γ", "valence_spin_splitting_meV": 1, "conduction_spin_splitting_meV": 0, "conduction_spin_splitting_coefficient_α_eV_Å": "under 0.05"}, "measured": ["Measured on Sr2SnS5 (monoclinic): band gap 2.38 eV."], "structure": {"cell": {"a": 11.767, "b": 15.806, "c": 4.102}, "sites": [["Sr", "4c", 0.1228, 0.1785, 0.4896], ["Sr", "4c", 0.2479, 0.9291, 0.4761], ["Sn", "4c", 0.0631, 0.631, 0.9465], ["S", "2a", 0, 0, 0.2641], ["S", "2b", 0, 0.5, 0.6031], ["S", "4c", 0.0511, 0.8965, 0.9868], ["S", "4c", 0.1135, 0.7269, 0.494], ["S", "4c", 0.1346, 0.3219, 0.0161], ["S", "4c", 0.2498, 0.0689, 0.9694]], "relaxed_in": "r²SCAN", "starting_structure": "a calculated one from the Materials Project"}, "ground_state": {"method": "r²SCAN", "program": "dft", "energy_above_hull_meV_per_atom": 10, "magnetic_order": "none"}, "notes_on_the_results": {"notes": ["Without the coupling, neither edge is a threefold level that lies clear of the other bands, so no split-off energy is given.", "Spins at the valence edge: the band's two branches lie 1.3 meV apart. The edge lies 0.111 Å⁻¹ from Γ, where time reversal makes them meet, and 4.3 meV higher than the band there. That is more than the splitting, so the edge has been moved by something else, and no linear coefficient describes it.", "Spins at the conduction edge: the band's two branches lie within 1 meV of each other. Near Γ they have no splitting that is linear in k, or one with a coefficient under 0.05 eV Å. The fit gives about 0.009, which is too small to be resolved here.", "The remaining notes are on the crystal's structure and ground state.", "The crystal lies 10 meV per atom above another structure of this formula, one built by analogy with a form of Sr₂SnSe₅, in space group P2_12_12 too but with its atoms arranged differently."]}, "run_times": {"this_property": ["r²SCAN+SOC single point with band energies (32 atoms, 12 k-points, with a search for the band edges over many further k-points): 4.3 min on 16 vCPUs (AMD EPYC)."]}}